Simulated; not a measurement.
{"series": "Guests put into the same voids of amorphous W₃₆Si₁₄N₅₀, in which only the guest changes", "guest": "Zn", "host": "amorphous W₃₆Si₁₄N₅₀", "what": "One extra Zn atom, put in turn into each cell's roomiest void and the roomiest that lies 4.5 Å or more from that, and the lowest way that was found out of the place in which it comes to rest. That can be the site of a host atom, which it has pushed away. These are single hops, often uphill or with neighbours moving too, and not a path across the film.", "method": "Plane-wave PAW DFT in our DFT code, in neutral cells at the host's own lattice, with a Gaussian smearing of 0.1 eV and no vibrational terms. r²SCAN relaxed the atoms to about 0.025 eV/Å, and ran climbing-image elastic bands to 0.06, at the one k-point (¼, ¼, ¼) and without the program's default test that a top has only one unstable direction. Its energies are single points with a search for lower electronic states, on a shifted 2×2×2 mesh, with a smooth cutoff centred on 510 eV, and are extrapolated to no smearing. PBEsol and RPBE have the same structures, scaled to the host's volume in that functional, with no relaxation or search of their own, so a very low barrier can come out negative. They start from r²SCAN's state, or for a foreign guest from V to Ni afresh, with a moment on it.", "search": "The learned potential PET-MAD-S 1.6 let the guest fall, up to six times, to any lower state that it found within 2 Å or behind a barrier under 0.3 eV. It then pulled it in up to 16 directions until it rested in a well 2 Å or more away, and relaxed up to six of those paths. r²SCAN ran up to four of the lowest. From r²SCAN's start, another learned potential then made bands to up to 32 points around the guest, and r²SCAN ran up to three of the lowest. Where r²SCAN met a lower start, both searches proposed again from there, for up to six rounds in all. r²SCAN's lowest band from the last start that moves the guest 1.8 Å or more is given, with any that ends in a well preferred.", "definitions": "The solution energy is the cell's with the guest, less the host's and that of an atom of the guest's element. Where the host relaxed to a lower state once the guest was taken out, that state is the reference (host_settled_by_eV). The barrier is the path's top over its start, and the top over the element is the sum of those two. Any settling of the glass along the path counts in its top and end. An element's reference is its crystal, relaxed in each functional: hexagonal close-packed Zn. A rate is (kT/h) exp(−barrier/kT), with that prefactor assumed, for a guest that is already at the start. It ignores the hop back, and so is no rate of diffusion. Neighbours lie within 0.45 Å of the sum of the two covalent radii. Charges and volumes are Bader's, and are null where the program warned of unstable basins at or beside the guest, and for Be, whose charges proved erratic. Moments are Hirshfeld's, and in a host that is otherwise no magnet a small one on the cell alone may be an artefact. atoms_near lists those within 3.6 Å of the guest, by their x, y and z from it in Å. band is at the one k-point, and gives each image's distance of the guest from its start in Å, and its energy in eV. Of the other bands, an unfinished one was usually stopped as too high, so its top is no saddle, and one to no well ends under 0.05 eV below its top. band's_warnings are the program's own codes. estimated_change_at_a_relaxed_volume_eV comes from the pressures and the bulk modulus, and isn't included in any value.", "lab_check": "This missed its check. It rests on three loose measurements of Cu's activation energy, with a mark of 25% on average. The last probably includes the energy of solution, and our mean top over the element is 58% under it. We found no value that we could use for amorphous Ta–N, Ta–Si–N, Ti–Si–N, W–N or a carbide. In 32 scored cases in metallic glasses the same barrier was on average 53% off, and too low in all. So these single hops' barriers and rates shouldn't be taken for those of long-range diffusion. No solution energy was checked.", "known_errors": "Sites differ, so in nitrides and carbides a case's mean solution energy has a standard error of about 0.24 eV (34% of its typical size), and its mean barrier one of 0.23 eV (18%). In other hosts those are 0.16 eV (26%) and 0.18 eV (16%). A missed path leaves a barrier too high, and a missed site leaves a solution energy too high and usually its barrier too low. A settling of the glass that no run exposed counts as binding, and leaves a solution energy too low. The later rounds of the search lowered the first round's top by over 0.1 eV in 161 of 791 voids. In 5% of hops the motion across the top is chiefly the host's, so the barrier of the guest's own step may differ. In 15 cases, a search twice as hard from another seed moved 90 solution energies by a mean of 0.24 eV (31% of their mean size): 22 down and 14 up by over 0.1 eV, and at worst by 2.0. It moved 88 barriers by a mean of 0.29 eV (22% of their mean size): 22 down and 24 up by over 0.1 eV, and at worst by 2.5. It moved those 15 cases' mean barriers by a mean of 0.16 eV (12% of their mean size). Going from the one k-point to the mesh moved 1309 barriers of voids and vacancies by a mean of 0.05 eV (5% of their mean size), and a 3×3×3 mesh then moved 16 voids' barriers by a mean of 0.02 eV (1% of their mean size). VASP's r²SCAN, on the same structures, differed from 23 barriers by a mean of 0.005 eV (0.5% of their mean size). The test of a top's order left 13 voids' barriers unchanged, 12 of them in metallic glasses. Three more, in trial cells of nitrides, gave no comparison, as the repeat found a lower start. No larger cell was tried.", "the_host": {"cells": "3 periodic cells with no surface, chosen from four or five for a low energy and no strong Bragg peak, though so small a cell can be partly ordered or demixed. Learned potentials quenched them from the melt (NEP89, under 1 GPa, at about 100 K/ps; PET-MAD-S 1.6 at about 200 K/ps), with springs to keep hot anions from pairing. The learned PET-MAD-S 1.6 annealed each briefly and kept whichever of 410 or more local disturbances, swaps of unlike atoms among them, lowered it, and r²SCAN relaxed it to about zero stress. Such a glass can still settle further, and a deposited film can be more porous, less pure or crystalline.", "atoms_in_a_cell": {"N": 56, "Si": 16, "W": 40}, "in_r²SCAN_without_spin": {"density_g_cm3": 10.64, "one_cell's_rough_bulk_modulus_GPa": 210, "states_at_the_Fermi_level_per_eV_and_atom": 0.23}}, "over_the_voids": {"solution_energy_eV": {"count": 6, "mean": {"r²SCAN": 0.26, "PBEsol": 0.22, "RPBE": 0.64}, "r²SCAN's_range": [-0.76, 0.88], "r²SCAN's_standard_error": 0.25, "methods'_agreement_beyond_0.05_eV": {"on_each_member's_sign": {"agree": 5, "disagree": 1}, "on_each_pair's_order": {"agree": 13, "disagree": 0, "too_close_to_tell": 2}}}, "barrier_eV": {"count": 6, "mean": {"r²SCAN": 1.21, "PBEsol": 1.14, "RPBE": 0.99}, "r²SCAN's_range": [0.36, 2.7], "r²SCAN's_standard_error": 0.33, "methods'_agreement_beyond_0.05_eV": {"on_each_member's_sign": {"agree": 6, "disagree": 0}, "on_each_pair's_order": {"agree": 12, "disagree": 1, "too_close_to_tell": 2}}}, "top_over_the_element_eV": {"count": 6, "mean": {"r²SCAN": 1.47, "PBEsol": 1.36, "RPBE": 1.62}, "r²SCAN's_range": [0.88, 1.93], "r²SCAN's_standard_error": 0.16, "methods'_agreement_beyond_0.05_eV": {"on_each_member's_sign": {"agree": 6, "disagree": 0}, "on_each_pair's_order": {"agree": 12, "disagree": 1, "too_close_to_tell": 2}}}}, "voids": [{"cell": 1, "solution_energy_eV": {"r²SCAN": 0.22, "PBEsol": 0.28, "RPBE": 0.71}, "barrier_eV": {"r²SCAN": 1.38, "PBEsol": 1.16, "RPBE": 1.05}, "top_over_the_element_eV": {"r²SCAN": 1.6, "PBEsol": 1.44, "RPBE": 1.76}, "end_over_start_eV": {"r²SCAN": 0.0, "PBEsol": -0.22, "RPBE": -0.21}, "log10_of_the_hop's_rate_per_s": {"100 °C": {"r²SCAN": -5.8, "PBEsol": -2.7, "RPBE": -1.3, "spread": 4.5}, "400 °C": {"r²SCAN": 2.8, "PBEsol": 4.5, "RPBE": 5.3, "spread": 2.5}}, "in_r²SCAN": {"start's_distance_from_the_void_Å": 1.8, "at_the_start": {"neighbours": {"N": {"count": 3, "shortest_Å": 1.95, "mean_Å": 2.03}, "W": {"count": 1, "shortest_Å": 2.85, "mean_Å": 2.85}}, "charge_e": 1.15, "volume_Å³": 14.9, "moment_μB": 0.0, "atoms_near": "N 0.07 -1.93 -0.31; N 0.35 1.68 1.03; N -0.20 0.96 -1.89; W 0.06 2.72 -0.87; N -2.00 2.12 -0.52; Si 1.28 -2.35 -1.44; N 1.44 -1.23 -2.78; N -3.26 -0.25 0.99; W -1.27 -3.16 0.37; N -0.36 0.32 3.46; W -1.74 0.16 -3.08"}, "host_atoms_displaced_over_1_Å_at_the_start": {}, "rise_in_the_cell's_pressure_on_insertion_GPa": -0.57, "estimated_change_at_a_relaxed_volume_eV": {"solution_energy": -0.01, "barrier": 0.01}, "at_the_top": {"neighbours": {"N": {"count": 1, "shortest_Å": 2.25, "mean_Å": 2.25}, "W": {"count": 2, "shortest_Å": 2.67, "mean_Å": 2.85}}, "charge_e": 0.66, "volume_Å³": 16.0, "moment_μB": 0.0, "cell's_moment_μB": 0.8, "atoms_near": "N -1.36 1.36 1.17; N 1.99 -0.69 1.33; W -1.57 2.01 -0.80; N 1.97 0.33 -1.82; N -2.11 0.46 -1.89; N 2.07 1.89 0.91; N -1.52 -2.50 -0.31; N 1.31 -2.46 -1.04; W 0.26 2.78 1.17; Si 1.51 -1.28 -2.33; Si 2.81 1.34 -0.63; N -0.21 -1.64 -2.74; Si -0.36 -2.85 -1.48; W 2.30 -2.34 0.58; W -0.87 0.22 -3.31; N 0.50 0.15 3.53"}, "moving_most_across_the_top": "the guest", "at_the_end": {"neighbours": {"N": {"count": 3, "shortest_Å": 2.11, "mean_Å": 2.2}, "W": {"count": 4, "shortest_Å": 2.67, "mean_Å": 2.79}}, "charge_e": 0.7, "volume_Å³": 11.7, "moment_μB": 0.0, "cell's_moment_μB": 0.4}, "jump_Å": 4.25, "neighbours_left_behind": 3, "other_atoms_that_moved_over_1_Å": [], "band": [[0.0, 0.0], [0.5, 0.27], [1.2, 1.07], [1.8, 1.37], [2.2, 1.29], [2.5, 1.14], [2.9, 0.91], [3.4, 0.65], [3.8, 0.33], [4.2, 0.01]], "other_bands'_tops_eV": ["1.37", "1.37", "1.57 (unfinished)"], "moved_with_spin": false, "rise_in_the_cell's_pressure_from_start_to_top_GPa": 0.56}}, {"cell": 1, "solution_energy_eV": {"r²SCAN": 0.88, "PBEsol": 0.71, "RPBE": 1.26}, "barrier_eV": {"r²SCAN": 0.87, "PBEsol": 0.84, "RPBE": 0.59}, "top_over_the_element_eV": {"r²SCAN": 1.75, "PBEsol": 1.56, "RPBE": 1.85}, "end_over_start_eV": {"r²SCAN": 0.68, "PBEsol": 0.66, "RPBE": 0.45}, "log10_of_the_hop's_rate_per_s": {"100 °C": {"r²SCAN": 1.2, "PBEsol": 1.5, "RPBE": 4.9, "spread": 3.7}, "400 °C": {"r²SCAN": 6.6, "PBEsol": 6.8, "RPBE": 8.7, "spread": 2.1}}, "in_r²SCAN": {"start's_distance_from_the_void_Å": 0.2, "at_the_start": {"neighbours": {"N": {"count": 4, "shortest_Å": 2.01, "mean_Å": 2.16}, "W": {"count": 2, "shortest_Å": 2.8, "mean_Å": 2.84}}, "charge_e": 1.14, "volume_Å³": 10.4, "moment_μB": 0.0, "cell's_moment_μB": 0.4, "atoms_near": "N 1.48 0.43 -1.29; N -1.15 -1.57 -0.63; N 0.85 1.47 1.51; N 1.03 -1.50 1.43; N -1.94 1.41 0.25; W -1.07 1.68 1.96; Si 1.21 -0.70 -2.53; W 2.66 -1.14 0.06; N 1.33 -2.16 -1.62; Si -2.00 -2.16 0.87; Si -0.10 -3.00 -1.12; Si -2.46 -1.19 -1.80; Si 2.44 2.03 0.87; W 0.75 -0.16 3.24; Si -1.83 2.65 -1.02; N -0.80 2.41 -2.33; N 3.37 0.59 0.67; Si 2.25 1.82 -2.07"}, "host_atoms_displaced_over_1_Å_at_the_start": {}, "rise_in_the_cell's_pressure_on_insertion_GPa": -0.05, "estimated_change_at_a_relaxed_volume_eV": {"solution_energy": 0.0, "barrier": -0.03}, "at_the_top": {"neighbours": {"N": {"count": 5, "shortest_Å": 2.0, "mean_Å": 2.23}, "Si": {"count": 3, "shortest_Å": 2.52, "mean_Å": 2.6}, "W": {"count": 3, "shortest_Å": 3.1, "mean_Å": 3.16}}, "charge_e": 1.13, "volume_Å³": 10.1, "moment_μB": 0.0, "atoms_near": "N -1.36 -0.10 -1.46; N 2.20 0.38 0.09; N -1.44 1.71 0.36; N 0.39 -0.81 2.14; N 1.16 -1.97 -0.54; Si 2.00 -0.70 -1.36; Si -2.52 0.50 -0.26; Si 2.07 -0.42 1.67; N 0.70 2.31 -1.39; N 0.65 2.06 1.84; N -2.68 -0.72 1.06; W -1.52 -0.75 2.60; W -1.11 2.37 -1.69; W 2.07 2.51 0.22; Si -0.83 2.85 1.47; Si -1.63 -1.31 -2.67"}, "moving_most_across_the_top": "the guest", "at_the_end": {"neighbours": {"N": {"count": 4, "shortest_Å": 1.96, "mean_Å": 2.08}, "Si": {"count": 2, "shortest_Å": 2.46, "mean_Å": 2.55}, "W": {"count": 2, "shortest_Å": 2.73, "mean_Å": 2.78}}, "charge_e": 1.09, "volume_Å³": 10.0, "moment_μB": 0.0}, "jump_Å": 3.27, "neighbours_left_behind": 6, "other_atoms_that_moved_over_1_Å": [], "band": [[0.0, 0.0], [0.7, 0.12], [0.9, 0.21], [1.1, 0.31], [1.9, 0.59], [2.6, 0.87], [3.3, 0.69]], "other_bands'_tops_eV": ["0.87", "0.87", "2.26 (unfinished)"], "moved_with_spin": false, "rise_in_the_cell's_pressure_from_start_to_top_GPa": 1.36}}, {"cell": 2, "solution_energy_eV": {"r²SCAN": -0.76, "PBEsol": -0.69, "RPBE": -0.36}, "barrier_eV": {"r²SCAN": 2.7, "PBEsol": 2.57, "RPBE": 2.33}, "top_over_the_element_eV": {"r²SCAN": 1.93, "PBEsol": 1.89, "RPBE": 1.97}, "end_over_start_eV": {"r²SCAN": 2.08, "PBEsol": 2.0, "RPBE": 1.7}, "log10_of_the_hop's_rate_per_s": {"100 °C": {"r²SCAN": -23.5, "PBEsol": -21.9, "RPBE": -18.6, "spread": 4.9}, "400 °C": {"r²SCAN": -7.0, "PBEsol": -6.1, "RPBE": -4.3, "spread": 2.7}}, "host_settled_by_eV": {"r²SCAN": 0.11}, "in_r²SCAN": {"start's_distance_from_the_void_Å": 0.6, "at_the_start": {"neighbours": {"N": {"count": 2, "shortest_Å": 2.06, "mean_Å": 2.13}, "W": {"count": 3, "shortest_Å": 2.76, "mean_Å": 2.83}}, "charge_e": null, "moment_μB": 0.0, "atoms_near": "N -0.96 1.82 -0.06; N 0.84 -0.51 -1.97; W -0.35 -2.33 1.44; W 2.03 -0.74 1.83; W 1.89 1.96 0.96; N -0.04 -2.87 -0.49; Si 1.02 -2.25 -1.72; Si -0.08 2.77 -1.22; N 0.23 -0.80 2.91; N 1.62 2.40 -1.07; N -2.36 -1.51 1.34; N 3.06 0.28 0.56; Si -2.67 1.63 -0.26; N 0.52 2.29 2.38; W -2.14 -2.57 -0.46; N -3.15 0.36 -1.29; W 2.18 1.07 -2.42; N -1.76 -1.91 -2.36"}, "host_atoms_displaced_over_1_Å_at_the_start": {}, "rise_in_the_cell's_pressure_on_insertion_GPa": 0.31, "estimated_change_at_a_relaxed_volume_eV": {"solution_energy": -0.01, "barrier": -0.21}, "at_the_top": {"neighbours": {"N": {"count": 3, "shortest_Å": 1.87, "mean_Å": 2.03}, "Si": {"count": 3, "shortest_Å": 2.53, "mean_Å": 2.61}, "W": {"count": 2, "shortest_Å": 2.5, "mean_Å": 2.67}}, "charge_e": 0.85, "volume_Å³": 10.7, "moment_μB": 0.0, "atoms_near": "N -0.32 0.57 1.76; N -1.01 -0.92 -1.44; N 1.55 -1.60 0.08; W 1.12 -1.18 -1.89; Si 0.74 1.89 1.51; Si 0.38 2.45 -0.71; Si -2.05 -1.74 -0.35; Si -1.99 0.49 1.95; W 2.82 -0.04 -0.23; N -2.60 -0.78 0.97; N 2.37 1.19 1.25; Si -1.28 -0.30 -3.02; N -1.19 -3.14 0.03; W 2.19 1.16 -2.55"}, "moving_most_across_the_top": "the guest", "at_the_end": {"neighbours": {"N": {"count": 2, "shortest_Å": 1.97, "mean_Å": 2.0}, "Si": {"count": 3, "shortest_Å": 2.36, "mean_Å": 2.61}, "W": {"count": 4, "shortest_Å": 2.68, "mean_Å": 3.01}}, "charge_e": 0.61, "volume_Å³": 11.5, "moment_μB": 0.0}, "jump_Å": 3.8, "neighbours_left_behind": 4, "other_atoms_that_moved_over_1_Å": ["Si 1.8"], "band": [[0.0, 0.0], [0.1, 0.13], [0.1, 0.17], [0.5, 0.45], [1.0, 1.08], [1.6, 1.67], [2.0, 2.08], [2.3, 2.44], [2.6, 2.64], [3.4, 2.3], [3.8, 1.97]], "other_bands'_tops_eV": ["2.69", "2.92", "3.03"], "moved_with_spin": false, "rise_in_the_cell's_pressure_from_start_to_top_GPa": 2.63}}, {"cell": 2, "solution_energy_eV": {"r²SCAN": 0.59, "PBEsol": 0.41, "RPBE": 0.92}, "barrier_eV": {"r²SCAN": 0.96, "PBEsol": 0.76, "RPBE": 0.53}, "top_over_the_element_eV": {"r²SCAN": 1.55, "PBEsol": 1.17, "RPBE": 1.45}, "end_over_start_eV": {"r²SCAN": 0.35, "PBEsol": 0.27, "RPBE": 0.28}, "log10_of_the_hop's_rate_per_s": {"100 °C": {"r²SCAN": 0.0, "PBEsol": 2.6, "RPBE": 5.7, "spread": 5.7}, "400 °C": {"r²SCAN": 6.0, "PBEsol": 7.5, "RPBE": 9.2, "spread": 3.2}}, "in_r²SCAN": {"start's_distance_from_the_void_Å": 1.4, "at_the_start": {"neighbours": {"N": {"count": 4, "shortest_Å": 2.02, "mean_Å": 2.15}, "W": {"count": 3, "shortest_Å": 2.6, "mean_Å": 2.75}}, "charge_e": 0.95, "volume_Å³": 10.5, "moment_μB": 0.0, "cell's_moment_μB": 0.3, "atoms_near": "N 0.27 -1.17 -1.62; N 0.31 1.26 1.64; N -1.75 0.69 -0.96; N 2.24 0.48 -0.57; N -1.94 -0.60 1.46; W -0.10 -0.66 2.51; W -1.91 -1.05 -1.76; Si -0.08 2.79 0.36; W 2.22 -1.41 -1.09; N -1.79 -2.37 -0.35; Si -0.43 -3.20 0.37; W 2.45 2.21 0.21; W -3.12 0.94 0.84; N -0.28 -2.70 2.03; N 1.20 -3.20 -0.40; N 0.84 1.41 -3.13; W 0.31 -0.46 -3.54"}, "host_atoms_displaced_over_1_Å_at_the_start": {}, "rise_in_the_cell's_pressure_on_insertion_GPa": 0.74, "estimated_change_at_a_relaxed_volume_eV": {"solution_energy": -0.01, "barrier": -0.06}, "at_the_top": {"neighbours": {"N": {"count": 2, "shortest_Å": 1.95, "mean_Å": 1.95}, "Si": {"count": 2, "shortest_Å": 2.64, "mean_Å": 2.68}, "W": {"count": 4, "shortest_Å": 2.71, "mean_Å": 2.94}}, "charge_e": 0.91, "volume_Å³": 11.9, "moment_μB": 0.0, "cell's_moment_μB": 0.3, "atoms_near": "N -0.38 1.38 -1.32; N -1.00 -1.31 1.05; N 2.14 0.04 -1.29; Si 1.26 1.46 -1.81; W -0.48 -2.66 -0.05; Si 1.10 1.41 2.05; W -1.14 2.30 1.13; N -2.46 0.94 1.32; W 1.69 -1.89 -1.67; N 0.12 -1.28 -2.82; N 1.66 -2.68 0.21; W -1.67 -0.31 2.72; N -2.16 -2.32 -1.22; N 2.00 2.64 -0.87; Si -1.37 1.93 -2.59"}, "moving_most_across_the_top": "the guest", "at_the_end": {"neighbours": {"N": {"count": 4, "shortest_Å": 2.07, "mean_Å": 2.21}, "W": {"count": 5, "shortest_Å": 2.59, "mean_Å": 2.72}}, "charge_e": 0.75, "volume_Å³": 10.5, "moment_μB": 0.0}, "jump_Å": 4.2, "neighbours_left_behind": 5, "other_atoms_that_moved_over_1_Å": [], "band": [[0.0, 0.0], [1.3, 0.47], [1.4, 0.44], [1.5, 0.28], [2.0, 0.76], [2.7, 0.93], [3.7, 0.6], [4.1, 0.35], [4.1, 0.73], [4.2, 0.89], [4.2, 0.34]], "band's_warnings": ["neb_end_point"], "other_bands'_tops_eV": ["1.56", "1.10 (unfinished)", "1.37 (unfinished)", "1.56 (unfinished)", "1.71 (unfinished)"], "moved_with_spin": false, "rise_in_the_cell's_pressure_from_start_to_top_GPa": 1.24}}, {"cell": 3, "doubts": ["Some of these results are doubtful; see the notes after them."], "solution_energy_eV": {"r²SCAN": -0.13, "PBEsol": -0.06, "RPBE": 0.37}, "barrier_eV": {"r²SCAN": 1.02, "PBEsol": 1.2, "RPBE": 0.93}, "top_over_the_element_eV": {"r²SCAN": 0.88, "PBEsol": 1.14, "RPBE": 1.31}, "end_over_start_eV": {"r²SCAN": 0.98, "PBEsol": 1.08, "RPBE": 0.81}, "log10_of_the_hop's_rate_per_s": {"100 °C": {"r²SCAN": -0.8, "PBEsol": -3.4, "RPBE": 0.3, "spread": 3.7}, "400 °C": {"r²SCAN": 5.5, "PBEsol": 4.1, "RPBE": 6.1, "spread": 2.0}}, "in_r²SCAN": {"start's_distance_from_the_void_Å": 0.2, "at_the_start": {"neighbours": {"N": {"count": 3, "shortest_Å": 2.01, "mean_Å": 2.09}, "W": {"count": 3, "shortest_Å": 3.08, "mean_Å": 3.17}}, "charge_e": 1.1, "volume_Å³": 11.7, "moment_μB": 0.0, "atoms_near": "N -1.61 -0.15 1.19; N 1.99 -0.39 0.26; N -1.49 -0.01 -1.66; N -0.29 2.49 -0.67; Si 2.55 1.22 0.28; N 0.24 -1.97 2.18; N -0.32 -2.71 -1.39; W 0.08 -3.04 0.51; N 1.65 2.27 1.30; W -3.00 -1.01 0.12; W -1.04 1.76 -2.54; W -0.34 2.92 1.49; W -1.25 0.89 2.99; N 2.41 2.04 -1.23; N -2.01 -2.78 0.74; N 0.81 0.90 -3.34; W -1.95 -1.86 -2.38"}, "host_atoms_displaced_over_1_Å_at_the_start": {}, "rise_in_the_cell's_pressure_on_insertion_GPa": -0.22, "estimated_change_at_a_relaxed_volume_eV": {"solution_energy": 0.0, "barrier": 0.0}, "at_the_top": {"neighbours": {"N": {"count": 4, "shortest_Å": 2.0, "mean_Å": 2.14}, "W": {"count": 2, "shortest_Å": 2.97, "mean_Å": 3.09}}, "charge_e": 1.24, "volume_Å³": 10.8, "moment_μB": 0.0, "atoms_near": "N 1.75 -0.67 -0.68; N 0.15 1.49 -1.53; N -2.07 0.64 -0.11; N -0.76 -2.11 0.24; N 1.59 -0.04 2.00; N -1.21 -1.34 -2.24; W -2.53 -1.36 -0.78; N 1.82 2.46 0.45; W -1.63 2.62 -0.90; Si 2.01 1.61 1.94; N -0.90 3.01 1.03; W 2.78 -1.45 1.04; W 0.47 -0.95 -3.23; W -0.47 -2.56 2.19; W 1.39 2.97 -1.32; W 3.30 0.03 -1.39"}, "moving_most_across_the_top": "N, 2.6 Å from the guest", "at_the_end": {"neighbours": {"N": {"count": 4, "shortest_Å": 1.96, "mean_Å": 2.08}, "W": {"count": 3, "shortest_Å": 2.83, "mean_Å": 3.05}}, "charge_e": 1.22, "volume_Å³": 10.8, "moment_μB": 0.0}, "jump_Å": 2.05, "neighbours_left_behind": 4, "other_atoms_that_moved_over_1_Å": [], "band": [[0.0, 0.0], [0.5, 0.13], [1.1, 0.38], [1.5, 0.51], [1.6, 0.98], [1.8, 1.01], [2.0, 0.93]], "moved_with_spin": false, "rise_in_the_cell's_pressure_from_start_to_top_GPa": 0.7}, "notes_on_the_results": {"doubts": ["The end lies under 0.05 eV below the top, on the band or in the single points, so the guest may fall straight back."]}}, {"cell": 3, "solution_energy_eV": {"r²SCAN": 0.75, "PBEsol": 0.67, "RPBE": 0.92}, "barrier_eV": {"r²SCAN": 0.36, "PBEsol": 0.28, "RPBE": 0.49}, "top_over_the_element_eV": {"r²SCAN": 1.11, "PBEsol": 0.95, "RPBE": 1.4}, "end_over_start_eV": {"r²SCAN": 0.2, "PBEsol": 0.3, "RPBE": 0.36}, "log10_of_the_hop's_rate_per_s": {"100 °C": {"r²SCAN": 8.0, "PBEsol": 9.1, "RPBE": 6.3, "spread": 2.8}, "400 °C": {"r²SCAN": 10.4, "PBEsol": 11.0, "RPBE": 9.5, "spread": 1.5}}, "in_r²SCAN": {"start's_distance_from_the_void_Å": 3.2, "at_the_start": {"neighbours": {"N": {"count": 3, "shortest_Å": 2.04, "mean_Å": 2.17}, "Si": {"count": 2, "shortest_Å": 2.58, "mean_Å": 2.66}, "W": {"count": 5, "shortest_Å": 2.65, "mean_Å": 2.8}}, "charge_e": 0.72, "volume_Å³": 11.2, "moment_μB": 0.0, "atoms_near": "N -0.57 -1.81 -0.75; N 0.00 0.06 2.18; N 1.77 1.39 0.51; Si -1.58 0.77 1.89; N 0.99 0.38 -2.39; W 0.90 2.16 -1.25; W -2.19 1.44 -0.52; Si 1.53 0.86 2.10; W -0.95 -0.44 -2.58; W -2.58 -1.17 -0.50; W -0.89 -2.65 1.10; N -0.60 3.02 -0.52; N 1.20 -2.81 1.33; Si 0.39 -2.85 -1.77; W 0.75 -1.67 2.95; N 2.42 -0.56 2.45; N 2.03 -2.56 -1.30"}, "host_atoms_displaced_over_1_Å_at_the_start": {}, "rise_in_the_cell's_pressure_on_insertion_GPa": 1.45, "estimated_change_at_a_relaxed_volume_eV": {"solution_energy": -0.03, "barrier": 0.03}, "at_the_top": {"neighbours": {"N": {"count": 4, "shortest_Å": 2.0, "mean_Å": 2.14}, "Si": {"count": 1, "shortest_Å": 2.77, "mean_Å": 2.77}, "W": {"count": 3, "shortest_Å": 2.98, "mean_Å": 3.03}}, "charge_e": 1.06, "volume_Å³": 11.0, "moment_μB": 0.0, "atoms_near": "N -0.67 1.49 1.15; N -1.26 0.62 -1.59; N 1.39 -1.30 1.10; N -0.43 -2.16 -0.52; Si 0.12 -2.55 1.07; Si -0.20 0.27 -2.90; W 1.16 2.48 1.17; W -1.72 2.42 -0.51; N 0.46 2.90 -0.69; Si -1.08 0.95 2.70; Si 2.73 -1.39 -0.15; W 2.28 1.82 -1.09; Si 0.67 -2.52 -1.83; N 2.88 -0.14 -1.38; N 2.77 1.33 0.94; N -0.05 -0.33 3.22; N 0.69 -1.20 -2.97; N -3.03 -1.43 0.12; Si 1.52 -0.94 2.85; N 1.15 1.36 -2.88; Si -2.13 -2.51 -0.89; N -1.23 -2.55 2.15"}, "moving_most_across_the_top": "W, 6.8 Å from the guest", "at_the_end": {"neighbours": {"N": {"count": 4, "shortest_Å": 2.0, "mean_Å": 2.15}, "W": {"count": 3, "shortest_Å": 2.95, "mean_Å": 3.02}}, "charge_e": 1.06, "volume_Å³": 11.0, "moment_μB": 0.0, "cell's_moment_μB": 0.2}, "jump_Å": 2.58, "neighbours_left_behind": 8, "other_atoms_that_moved_over_1_Å": [], "band": [[0.0, 0.0], [0.2, 0.08], [1.1, 0.32], [1.5, 0.32], [2.2, 0.36], [2.6, 0.39], [2.6, 0.23]], "other_bands'_tops_eV": ["1.60", "1.60", "0.37 (to no well)"], "moved_with_spin": false, "rise_in_the_cell's_pressure_from_start_to_top_GPa": -1.05}}], "run_times": ["a search for paths on the learned potential PET-MAD-S 1.6 (113 atoms): 2,127 s on 16 vCPUs (Intel Xeon).", "r²SCAN relaxations and elastic bands in our DFT code, for a guest in a void, 13 runs (113 atoms): 32 to 149 s each on one H100.", "searches for saddles and their ends with a learned potential, and not DFT, 6 runs (113 atoms): 16 to 86 s each on one shared H100.", "searches for lower electronic states, and single points in r²SCAN, PBEsol and RPBE, in our DFT code, 8 runs (112 to 113 atoms): 28 to 113 s each on one H100.", "a search for paths on the learned potential PET-MAD-S 1.6, 2 runs (113 atoms): 984 to 2,033 s each on 4 vCPUs (AMD EPYC, Intel Xeon).", "r²SCAN relaxation of an element's crystal in our DFT code (2 atoms): 9 s on 8 vCPUs (AMD EPYC).", "PBEsol relaxation of an element's crystal in our DFT code (2 atoms): 6 s on 8 vCPUs (AMD EPYC).", "RPBE relaxation of an element's crystal in our DFT code (2 atoms): 7 s on 8 vCPUs (AMD EPYC).", "searches for lower electronic states, and single points in r²SCAN, PBEsol and RPBE, in our DFT code, 2 runs (112 atoms): 36 to 47 s each on one H200."]}